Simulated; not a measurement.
{"formula": "MgRu6Si5", "space_group": "Immm", "property": "orbital make-up of the electronic states", "method": {"name": "r²SCAN, with Löwdin's projections of the states", "program": "our DFT code", "known_error": "In our tests on 61 crystals, our DFT code and VASP agreed within 0.05 eV on a centre and 1 point on a share nine times in ten, but another choice of orbitals often changes a share by 10 to 60% of itself, and typically moves a centre by 0.1 eV, or by 0.3 for an early metal's d and 0.7 for a metal's p."}, "notes": ["Our DFT code projects the states on free atoms' orbitals, made orthogonal by Löwdin's method, and our own script averages over energy, so counts and shares are approximate.", "A shell's centre is the mean energy of the middle 80% of its filled states, over all its element's atoms, and its marks are the means around their 10% and 90% points. Its count includes its share of the bonds, so a formally empty shell has one too.", "Energies are from the Fermi level, and states are counted down to −12 eV, or −17 for Si 3p. A shell may have gaps between its marks, so its centre is a mean and needn't be a level. Weight in a distant band can pull a mark far out, and the centre too.", "Densities of states are of both spins, and are converged to about 5%, except beside narrow peaks and in dips. Those at the Fermi level are averaged over about 0.1 eV, so beside a steep edge they take in its tail.", "The rest of the states lies in shells that aren't named, such as most elements' outer s, or in no orbital, as between the atoms. Most metals' empty p shells aren't projected on, so their neighbours' counts and shares take in part of that weight."], "structure": {"cell": {"a": 4.142, "b": 5.873, "c": 12.381}, "sites": [["Mg", "2a", 0, 0, 0], ["Ru", "4h", 0, 0.2363, 0.5], ["Ru", "8l", 0, 0.2584, 0.1723], ["Si", "2d", 0.5, 0, 0.5], ["Si", "4i", 0, 0, 0.3319], ["Si", "4j", 0.5, 0, 0.161]], "relaxed_in": "r²SCAN", "starting_structure": "a calculated one from the Alexandria database"}, "values": {"filled_shells": {"Ru 4d": {"electrons_per_atom": 7.6, "centre_eV": -2.88, "lower_mark_eV": -6.3, "upper_mark_eV": -0.9}, "Si 3p": {"electrons_per_atom": 2.6, "centre_eV": -4.87, "lower_mark_eV": -8.2, "upper_mark_eV": -1.7}}, "states_at_the_fermi_level_per_eV_per_atom": 0.21, "mean_states_per_eV_per_atom_in_ranges_from_the_fermi_level": {"−1.5 to 0 eV": 0.72, "−0.3 to 0 eV": 0.31, "0 to 0.3 eV": 0.17, "0 to 1.5 eV": 0.2}, "shares_at_the_fermi_level_percent": {"Ru 4d": 64, "Si 3p": 16, "the rest": 19}, "states_at_the_fermi_level_per_eV_per_atom_of_its_element": {"Ru 4d": 0.28, "Si 3p": 0.085}}, "ground_state": {"method": "r²SCAN", "program": "our DFT code", "energy_above_hull_meV_per_atom": 0, "magnetic_order": "none"}, "notes_on_the_results": {"notes": ["Within 1.5 eV of the Fermi level the density of states, per eV and atom and averaged over about 0.1 eV, is highest (1.29) at the lower end of that range. Within 1.5 eV of the Fermi level it is lowest (0.12) at +1.05 eV."]}, "run_times": {"this_property": ["Our DFT code, r²SCAN single point with density of states (12 atoms, 9×9×9 k-mesh, 17×17×17 k-mesh for the density of states): 58 s on 16 vCPUs (Intel Xeon)."]}}